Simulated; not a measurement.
{"what": "The passage of one Cd atom through monolayer 1H-WSe₂ with two neighbouring empty Se columns.", "series": ["Metals through monolayer 1H-WSe₂ with two neighbouring empty Se columns (the metal changes)", "Cd through openings in monolayer 1H-WSe₂ (the opening changes)"], "method": "Plane-wave PAW DFT in our DFT code, with a smooth cutoff about 450 eV, Gaussian smearing of 0.01 eV, a dipole correction and a search for lower electronic states at each minimum and top. Structures, and every value that names no other method, are from r²SCAN+rVV10 on Γ alone, at its own lattice constant. The values of HSE06+rVV10, rev-vdW-DF2, RPBE are single points at those structures, and not their own minima or saddles. HSE06's rVV10 has our DFT code's own fitted damping. RPBE has no dispersion. Each value under energies includes the change that r²SCAN+rVV10 gave on a Γ-centred 3×3 k-mesh. The periodic cell is neutral, with one guest, and the sheet free-standing, with no substrate, metal film or field. Energies are static, with no zero-point or thermal terms, and with collinear spin and no spin–orbit coupling.", "search": "The learned potential PET-MAD-S 1.6 proposed the structures: it dropped the atom on up to ten spots of each face (or of one, where they're alike) and put it at 16 random places in the sheet, all within 3.1 Å of the defect's middle, and relaxed 14 ways through, of which 3 had their minima relaxed in DFT. The minima and tops given here were then relaxed in r²SCAN+rVV10, with every atom free and the cell fixed, the tops by a climbing elastic band. The atom was also dropped into the widest channel in r²SCAN+rVV10 itself. The path is the lowest over all those hops, which may be joined through copies by symmetry. Hops that looked far lower than the highest weren't climbed. No path was tried on which the atom stays behind in place of one of the sheet's, so a lower route may exist. The landings and the path were chosen on the coarser k-mesh. In choosing the deepest minimum, one more within 0.15 eV of the lowest was also compared on the finer one.", "lab_check": "The barriers are unchecked, as we found no measured one for a metal's passage through a known opening. Against related measurements, mostly on supported sheets or bulk crystals, r²SCAN+rVV10 missed two of our marks. Taking a top under the free atom's energy plus 0.3 eV as passable, it gave 4 of 5 reported outcomes (3 of them inferred with DFT's help), but not the only one that was blocked, Au at bilayer silica. For K on graphene it gave a binding 46% (0.46 eV) stronger, and a height just over 7% lower, than those on graphite, against marks of 25% and 7%. It met our marks on 6 bond lengths in graphene's holes (1.2% off on average; 4 are EXAFS fits of N-doped carbon powders) and on adatoms' sites and magnetism (5 of 6 right, but not Co's site).", "known_errors": "The search can miss a lower path or minimum. A second one, with other random starts and twice the effort, moved 5 of 58 random cases' barriers by over 0.1 eV: one down by 0.4 eV (53%), and four up by 8 to 14%. Another learned potential led DFT to a barrier over 0.1 eV lower in 2 of 27 (by 4 to 5%), and to such a deeper minimum in 1 of 28 (by 7% of its binding). Cells about twice as large moved 10 barriers by 0.05 eV on average (1.5% of their mean, but 45% of the smallest), and their binding energies by up to 7%, though the cases that depend most on the k-mesh weren't among them. In 4 cases VASP, on the same structures, differed by up to 0.02 eV in the barrier (at most 8%) and up to 0.13 eV in the binding energy (29% of that one).", "definitions": "A minimum counts if the guest has pulled none of the sheet's atoms from its place and lies within 3.9 Å of the defect's axis, or else only where no other was found. A landing is the lowest such one that an atom dropped from that side relaxed into, which can lie within the sheet, or at which the proposed paths stopped at over 2.2 Å from the middle on that side, if the way from there has the same top. A barrier is the path's top over that landing, so it leaves out the energy to get away again afterwards. The binding energy is the free atom's and the empty sheet's, less that of the deepest minimum that counts, which needn't lie on the path. A height is over the sheet's middle plane, as that lies about the atom. The solid metal is hcp Cd.", "empty_sheet": {"cell": "W27Se50", "unstrained_lattice_constant_A": 3.299, "faces_are_alike": true, "widest_straight_channel_radius_to_the_nuclei_A": 1.65, "cell_moment_muB": {"r²SCAN+rVV10": 0.0, "HSE06+rVV10": 0.0, "rev-vdW-DF2": 0.0, "RPBE": 0.0}, "highest_filled_and_lowest_empty_level_from_the_upper_vacuum_eV": {"r²SCAN+rVV10": [-5.37, -4.51], "HSE06+rVV10": [-5.61, -4.37]}, "about": "This is the lowest form that was found from starts near the plain cut. One whose atoms have hopped to other sites could be lower.", "largest_move_as_the_opening_relaxed_A": 0.38}, "free_atom_moment_muB": {"r²SCAN+rVV10": 0.0, "HSE06+rVV10": 0.0, "rev-vdW-DF2": 0.0, "RPBE": 0.0}, "energies": {"barrier_from_above_eV": {"r²SCAN+rVV10": 1.15, "HSE06+rVV10": 1.45, "rev-vdW-DF2": 0.73, "RPBE": 0.46}, "binding_energy_eV": {"r²SCAN+rVV10": 0.98, "HSE06+rVV10": 1.18, "rev-vdW-DF2": 0.34, "RPBE": -0.37}, "top_over_the_free_atom_eV": {"r²SCAN+rVV10": 0.34, "HSE06+rVV10": 0.4, "rev-vdW-DF2": 0.47, "RPBE": 0.91}, "top_over_the_deepest_minimum_eV": {"r²SCAN+rVV10": 1.32, "HSE06+rVV10": 1.58, "rev-vdW-DF2": 0.82, "RPBE": 0.54}, "deepest_minimum_over_the_solid_metal_eV": {"r²SCAN+rVV10": 0.35}, "top_over_the_solid_metal_eV": {"r²SCAN+rVV10": 1.67}, "deepest_minimum_over_an_adatom_on_the_perfect_sheet_eV": {"r²SCAN+rVV10": -0.75, "HSE06+rVV10": -0.93, "rev-vdW-DF2": -0.18, "RPBE": 0.22}, "top_over_an_adatom_on_the_perfect_sheet_eV": {"r²SCAN+rVV10": 0.57, "HSE06+rVV10": 0.64, "rev-vdW-DF2": 0.63, "RPBE": 0.77}}, "agreement": {"barrier_from_above": "The 4 functionals span 0.99 eV (86% of r²SCAN+rVV10's value), and agree on the sign.", "binding_energy": "The 4 functionals span 1.55 eV (158% of r²SCAN+rVV10's value), and differ in sign.", "top_over_the_free_atom": "The 4 functionals span 0.57 eV (168% of r²SCAN+rVV10's value), and agree on the sign."}, "rates": {"about": "log₁₀ of the passages a second of an atom at the upper landing, by Arrhenius's law with an assumed, and not calculated, attempt frequency of 10¹³ per second. It leaves out getting away on the far side, and the atom's leaving by easier ways.", "at_100_C": {"r²SCAN+rVV10": -2.5, "HSE06+rVV10": -6.6, "rev-vdW-DF2": 3.1, "RPBE": 6.8, "spread_in_decades": 13.4}, "at_400_C": {"r²SCAN+rVV10": 4.4, "HSE06+rVV10": 2.1, "rev-vdW-DF2": 7.5, "RPBE": 9.6, "spread_in_decades": 7.4}}, "landing_from_above": {"height_A": 2.09, "nearest_neighbours_A": {"W": [2.76, 2.85, 2.88], "Se": [2.83]}, "guest_hirshfeld_moment_muB": 0.0, "guest_bader_charge_e": 0.4, "largest_move_of_a_sheet_atom_A": 0.46, "cell_moment_muB": {"r²SCAN+rVV10": 0.0, "HSE06+rVV10": 0.0, "rev-vdW-DF2": 0.0, "RPBE": 0.0}, "highest_filled_and_lowest_empty_level_from_the_upper_vacuum_eV": {"r²SCAN+rVV10": [-5.01, -4.34], "HSE06+rVV10": [-5.27, -4.2]}}, "deepest_minimum": {"height_A": 2.03, "nearest_neighbours_A": {"W": [2.74, 2.85, 2.91], "Se": [2.77]}, "guest_hirshfeld_moment_muB": 0.0, "guest_bader_charge_e": 0.36, "sheet_bonds_opened": ["W–W from 2.80 to 3.40 Å", "Se–W from 2.67 to 4.04 Å"], "sheet_bonds_made": ["Se–W from 3.69 to 2.55 Å"], "largest_move_of_a_sheet_atom_A": 1.41, "cell_moment_muB": {"r²SCAN+rVV10": 0.0, "HSE06+rVV10": 0.0, "rev-vdW-DF2": 0.0, "RPBE": 0.0}, "highest_filled_and_lowest_empty_level_from_the_upper_vacuum_eV": {"r²SCAN+rVV10": [-5.0, -4.23], "HSE06+rVV10": [-5.25, -4.07]}}, "top_of_the_path": {"height_A": 3.77, "nearest_neighbours_A": {"Se": [3.6, 3.67, 3.68, 3.7, 3.74], "W": [4.05, 4.09]}, "guest_hirshfeld_moment_muB": 0.0, "guest_bader_charge_e": 0.06, "largest_move_of_a_sheet_atom_A": 0.39, "cell_moment_muB": {"r²SCAN+rVV10": 0.0, "HSE06+rVV10": 0.0, "rev-vdW-DF2": 0.0, "RPBE": 0.0}, "highest_filled_and_lowest_empty_level_from_the_upper_vacuum_eV": {"r²SCAN+rVV10": [-5.25, -5.04], "HSE06+rVV10": [-5.43, -4.95]}, "energy_of_bending_the_sheet_alone_eV": 0.65}, "path": {"about": "From above to below, in r²SCAN+rVV10, without the finer mesh. Energies count from the landing from above, and the images' include the smearing's entropy.", "steps": [{"minimum_eV": 0.0, "height_A": 2.09, "nearest_neighbours_A": {"W": [2.76, 2.85, 2.88], "Se": [2.83]}}, {"hop": "climbed", "top_eV": 1.16, "images_height_A": [2.09, 3.25, 3.77, 3.74, 3.9, 4.58, 4.12, 2.92, 1.53], "images_eV": [0.0, 0.58, 1.16, 0.91, 0.7, 0.83, 0.73, 0.38, -0.04], "images_cell_moment_muB": [0, 0, 0, 0, 0, 0, 0, 0, 0], "its_dips_relaxed": [{"minimum_eV": 0.68, "height_A": 3.76, "nearest_neighbours_A": {"Se": [3.18, 3.33]}}]}, {"minimum_eV": -0.04, "height_A": 1.53, "nearest_neighbours_A": {"Se": [2.6], "W": [2.62, 3.0, 3.05]}}, {"hop": "climbed", "top_eV": 0.46, "images_height_A": [1.53, 1.02, 0.41, -0.39, -0.98, -1.53], "images_eV": [-0.04, 0.45, 0.3, 0.29, 0.46, -0.04], "images_cell_moment_muB": [0, 0, 0, 0, 0, 0], "its_dips_relaxed": [{"minimum_eV": 0.25, "height_A": -0.1, "nearest_neighbours_A": {"W": [2.7, 2.88, 2.88]}}]}, {"minimum_eV": -0.04, "height_A": -1.53, "nearest_neighbours_A": {"Se": [2.6], "W": [2.62, 3.0, 3.05]}}, {"hop": "a copy of another by symmetry", "top_eV": 1.16, "images_height_A": [-1.53, -2.92, -4.12, -4.58, -3.9, -3.74, -3.77, -3.25, -2.09], "images_eV": [-0.04, 0.38, 0.73, 0.83, 0.7, 0.91, 1.16, 0.58, 0.0], "images_cell_moment_muB": [0, 0, 0, 0, 0, 0, 0, 0, 0], "its_dips_relaxed": [{"minimum_eV": 0.68, "height_A": -3.76, "nearest_neighbours_A": {"Se": [3.18, 3.33]}}]}, {"minimum_eV": 0.0, "height_A": -2.09, "nearest_neighbours_A": {"W": [2.76, 2.85, 2.88], "Se": [2.83]}}], "crosses_this_far_from_the_axis_A": 3.5, "higher_paths_tops_eV": [1.55]}, "structures": {"about": "Cartesian positions in Å, from r²SCAN+rVV10, of the guest and of 24 of the sheet's atoms about its way.", "cell": [[14.846, 8.572, 0.0], [-14.846, 8.572, 0.0], [0.0, 0.0, 17.0]], "empty": ["W 4.07 -3.30 0.00", "W 2.13 -0.62 0.00", "Se 3.93 -1.40 1.64", "Se 3.93 -1.40 -1.64", "Se -3.95 1.44 1.66", "Se -3.95 1.44 -1.66", "W 5.68 -0.47 0.00", "W -0.66 -0.38 0.00", "W -2.23 2.23 0.00", "W 0.53 2.15 0.00", "Se 2.18 1.26 1.67", "Se 2.18 1.26 -1.67", "Se 0.76 4.10 1.64", "Se 0.76 4.10 -1.64", "W 3.99 2.30 0.00", "W -2.34 -3.18 0.00", "Se -0.73 -4.14 1.66", "Se -0.73 -4.14 -1.66", "W 0.82 -3.04 0.00", "Se 2.39 -4.18 1.64", "Se 2.39 -4.18 -1.64", "W -3.93 -0.43 0.00", "Se -2.17 -1.25 1.72", "Se -2.17 -1.25 -1.72"], "landing_from_above": ["Cd 0.48 -1.23 2.11", "W 4.12 -3.33 0.03", "W 2.29 -0.73 0.09", "Se 4.07 -1.44 1.71", "Se 3.98 -1.43 -1.63", "Se -4.04 1.45 1.64", "Se -4.03 1.46 -1.68", "W 5.72 -0.49 0.01", "W -0.90 0.01 -0.05", "W -2.33 2.25 -0.01", "W 0.56 2.20 0.07", "Se 2.30 1.32 1.70", "Se 2.15 1.21 -1.59", "Se 0.76 4.16 1.69", "Se 0.77 4.10 -1.61", "W 4.01 2.30 0.01", "W -2.37 -3.17 0.00", "Se -0.74 -4.15 1.65", "Se -0.70 -4.12 -1.63", "W 0.98 -3.17 0.04", "Se 2.49 -4.28 1.69", "Se 2.47 -4.23 -1.65", "W -4.05 -0.44 -0.03", "Se -2.32 -1.21 1.68", "Se -2.27 -1.23 -1.70"], "deepest_minimum": ["Cd -0.84 0.96 2.03", "W 4.07 -3.31 0.00", "W 2.21 -0.80 0.02", "Se 3.99 -1.43 1.71", "Se 3.94 -1.37 -1.67", "Se -3.98 1.45 1.67", "Se -3.89 1.50 -1.61", "W 5.66 -0.44 0.02", "W -0.35 -0.89 -0.08", "W -2.29 2.57 0.09", "W 0.30 2.45 0.03", "Se 2.26 1.33 1.47", "Se 0.93 0.62 -1.68", "Se 0.78 4.25 1.72", "Se 0.75 4.19 -1.66", "W 4.11 2.37 0.09", "W -2.35 -3.31 -0.02", "Se -0.73 -4.26 1.67", "Se -0.72 -4.24 -1.68", "W 0.85 -3.23 0.01", "Se 2.45 -4.25 1.68", "Se 2.45 -4.23 -1.68", "W -3.91 -0.45 -0.01", "Se -2.23 -1.41 1.68", "Se -2.20 -1.38 -1.71"], "top_of_the_path": ["Cd 0.92 -1.60 3.77", "W 4.11 -3.37 0.00", "W 2.31 -0.86 -0.01", "Se 4.03 -1.48 1.69", "Se 4.04 -1.49 -1.69", "Se -3.96 1.46 1.67", "Se -3.96 1.46 -1.67", "W 5.69 -0.50 0.00", "W -0.65 0.01 0.00", "W -2.29 2.34 0.00", "W 0.44 2.35 -0.01", "Se 1.97 1.10 1.62", "Se 1.99 1.11 -1.63", "Se 0.73 4.18 1.69", "Se 0.73 4.19 -1.70", "W 3.86 2.21 0.00", "W -2.31 -3.17 0.01", "Se -0.69 -4.13 1.64", "Se -0.70 -4.13 -1.64", "W 1.00 -3.10 0.00", "Se 2.45 -4.25 1.68", "Se 2.45 -4.25 -1.68", "W -3.89 -0.40 0.00", "Se -2.07 -1.17 1.67", "Se -2.08 -1.18 -1.66"]}, "run_times": ["relaxation with r²SCAN+rVV10 in our DFT code (3 atoms): 8 s on 8 vCPUs (AMD EPYC).", "starting structures, relaxed by the learned potential PET-MAD-S 1.6 (77 atoms): 65 s on 4 vCPUs (AMD EPYC).", "r²SCAN+rVV10 relaxations in our DFT code, with searches for lower electronic states, 35 runs (77 to 78 atoms): 145 to 1,094 s each on 16 vCPUs (AMD EPYC, AMD EPYC 9755, Intel Xeon).", "a search for resting places and paths, by the learned potential PET-MAD-S 1.6 (78 atoms): 1,545 s on 8 vCPUs (AMD EPYC).", "r²SCAN+rVV10 climbing elastic band in our DFT code, with a search for lower electronic states at its top, 11 runs (78 atoms): 384 to 2,954 s each on 16 vCPUs (AMD EPYC, Intel Xeon).", "single points in our DFT code, with searches for lower electronic states, by r²SCAN+rVV10, rev-vdW-DF2, RPBE, 6 runs (1 to 78 atoms): 18 to 2,585 s each on 16 vCPUs (AMD EPYC, AMD EPYC 9755).", "HSE06+rVV10 single point in our DFT code, started from r²SCAN+rVV10's, with searches for lower electronic states, 3 runs (78 atoms): 49 to 157 s each on one H100.", "single points in our DFT code, with searches for lower electronic states, by r²SCAN+rVV10 (77 atoms): 418 s on 16 vCPUs (AMD EPYC 9755).", "HSE06+rVV10 single point in our DFT code, started from r²SCAN+rVV10's, with searches for lower electronic states, 2 runs (1 to 77 atoms): 13 to 48 s each on one H200.", "r²SCAN+rVV10 relaxation of the solid metal in our DFT code (2 atoms): 8 s on 8 vCPUs (AMD EPYC)."]}